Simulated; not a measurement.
{"formula": "CaRu2GaP", "space_group": "I4mm", "property": "Mössbauer parameters", "of": {"nucleus": "99Ru"}, "method": {"name": "r²SCAN", "program": "dft", "known_error": "In our tests its isomer shifts missed 11 measured ones by 0.06 mm/s on average, of a range of 1.9."}, "notes": ["The parameters are for atoms at rest. Velocities are for the γ ray of 89.4 keV. The coupling is eQVzz, for the excited level's tabulated quadrupole moment Q of +231 mb (Stone, IAEA, INDC(NDS)-0833, 2021).", "The isomer shift is against Ru metal, from the density at the nucleus by a straight line that is fitted to the measured shifts of 11 sites. Four of those are complex ions, which we calculated in salts of our own choice. We haven't compared this nucleus's calculated couplings with measured ones."], "structure": {"cell": {"a": 4.195, "c": 9.677}, "sites": [["Ca", "2a", 0, 0, 0], ["Ru", "4b", 0, 0.5, 0.2452], ["Ga", "2a", 0, 0, 0.3794], ["P", "2a", 0, 0, 0.6489]], "relaxed_in": "r²SCAN", "starting_structure": "a guess, made by putting other elements into another crystal's structure, and relaxing or resizing it with learned potentials"}, "values": {"sites": {"Ru": {"isomer_shift_mm_per_s": -0.42, "quadrupole_coupling_mm_per_s": 0.69, "Vzz_1e21_V_per_m2": 8.88, "asymmetry": 0.22, "Vzz_axis": "along c"}}}, "ground_state": {"method": "r²SCAN", "program": "dft", "energy_above_hull_meV_per_atom": 0, "magnetic_order": "none"}, "notes_on_the_results": {"notes": ["By Löwdin's projections, Ru's d orbitals hold 7.56 electrons, and dxy + dx²−y² − (dxz + dyz)/2 − dz² is −0.25, with z along the axis of Vzz. These counts move charge from anions to cations, so they compare only between sites with like neighbours, and to about 0.03 electron. A positive imbalance makes Vzz more positive, but uneven p orbitals, which aren't counted, often outweigh it."]}, "run_times": {"this_property": ["r²SCAN single point with electric field gradients, 2 runs (5 atoms): 19 s (2,025 k-points) and 46 s (4,800 k-points) on 4 vCPUs (AMD EPYC).", "r²SCAN single point (5 atoms, 1,125 k-points): 20 s on 4 vCPUs (AMD EPYC).", "Together these used 5.7 vCPU-minutes."]}}